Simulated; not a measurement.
{"material": "amorphous Al₁O₁.₂₉N₀.₁₄ on Si", "family": "amorphous insulators on silicon, germanium and other cubic channels", "design": {"channel": "Si", "host": "Al", "guest": null, "share": 0.2, "nitrogen": 0.1}, "what": "band alignment of amorphous Al₁O₁.₂₉N₀.₁₄ and Si(001), as the mean of 10 stacks", "method": "A stack is periodic, with two abrupt interfaces on Si(001), and has no native oxide, interlayer or hydrogen. No fixed charge is added. The insulator has just enough extra anions to take the electrons of the faces' cut bonds. The insulator was melted and quenched between the faces by the learned potential PET-MAD, with every mass set to 25 u, under restraints that keep the channel whole, its back bonds free of anions, the anions apart and the film unpolarised. Then r²SCAN relaxed it for up to about eight steps at one k-point, with the channel's inner planes held, and lined up the two sides by the potentials at their atoms. The insulator's edges are medians over 6 cells of the glass alone, which PET-MAD quenched and r²SCAN relaxed. They are from PBE0 with 1/ε∞ of exact exchange, in one snapshot of PET-MAD's zero-point and 300 K vibrations. The channel's edges are HSE06's at r²SCAN's lattice, with the valence edge raised as spin–orbit coupling raises r²SCAN's. The code is our DFT code, but for the channel's lattice and spin–orbit shift and the glass's ε∞, which are VASP's. VASP is version 6.6.1, in our patched build r9 for the channel, and our patched build r10 for the permittivity. Stacks and cells of the glass are tested by their structures, with limits of our own, and those that fail are left out of the means. A stack fails if no chain of bonds leads through its insulator, if it holds a molecule of N₂, or if it partly crystallised. A cell of the glass fails for either of the last two reasons, and also counts as partly crystallised if neighbouring cations' bond-order vectors q₆ overlap by over 0.5 on average. One with a bond between two anions is also run in r²SCAN on 2×2×2 k-points, and fails unless it has a gap of at least 0.5 eV there. Any that fail several tests are counted under only one. The method's own check against measurements was made without these tests. PET-MAD gives forces in two ways, as the gradient of its energy and by a quicker direct prediction, which needn't agree with it. The glass alone was quenched with the gradient. The stacks, and the glasses in the method's own check against measurements, were quenched with the direct forces. On average, the middles of the stacks' films are 90% as dense as the glass. In 2 of the 10 stacks that count, the potential bends inside the channel as if that had lost electrons to the film. The optical permittivity is from r²SCAN in VASP.", "check_against_measurements": {"summary": "This method failed its check, against internal photoemission from one group on 12 channels and photoemission from seven groups on silicon. Between channels, a change in the insulator's conduction edge over the channel's valence edge was 0.68 eV off (root mean square), where 0.5 was allowed and predicting no change gives 0.70. A change of insulator was 0.69 eV off for electrons, against 0.64, and 0.87 for holes, against 0.92. Without silica, both were about twice as far off as predicting no change. Against internal photoemission, the conduction edges of insulators other than silica lay 0.5 eV too low on silicon, on average, and 0.5 eV too high on germanium. Barriers for holes were 0.7 eV too high on average, and Al₂O₃'s and HfO₂'s on silicon 0.9 to 2.3 eV too high. Nine of the alloy channels weren't compared, SiGe among them. The channel's gap, which the barrier for electrons subtracts, is unchecked, as are the density, the permittivity and the bonds.", "properties": {}}, "caveats": ["The potential feels no long-range field, and it sets where the ions near the interface end up, and so the interface's dipole. Melting eight pairs again in r²SCAN moved their mean barriers by up to 0.7 eV, and the standard errors leave that out.", "A stack has a gap if r²SCAN gives it over 0.3 eV at its one k-point. The others are averaged in, and the mean is unsound if they are the majority.", "By our own rule, a cell is partly crystallised if its cations' strongest Bragg peak is over half a perfect crystal's. Glassy ones have 0.15 to 0.4 of it, and some lie between.", "The hybrid's gaps of these glasses can miss those of real films by about 2 eV either way. Silica's is 9.9 eV against a measured 8.9 (Afanas'ev and Stesmans, 2000)."], "percent_of_stacks_with_a_gap": 60.0, "channel_gap_ev": 1.117, "values": {"electron_barrier_ev": null, "hole_barrier_ev": null, "insulator_gap_ev": 6.596, "density_g_cm3": 3.122, "optical_permittivity": 2.936}, "standard_errors_of_sampling": {"electron_barrier_ev": null, "hole_barrier_ev": null, "insulator_gap_ev": 0.047, "density_g_cm3": 0.044, "optical_permittivity": 0.029}, "standard_deviation_between_stacks_ev": null, "with_the_glass_edges_from": {"r2scan": {"electron_barrier_ev": null, "hole_barrier_ev": null}, "hse06": {"electron_barrier_ev": null, "hole_barrier_ev": null}, "dielectric_dependent_pbe0_at_rest": {"electron_barrier_ev": null, "hole_barrier_ev": null}}, "tests_of_the_structures": {"stacks": {"calculated": 10, "passed": 10}, "cells_of_the_glass": {"calculated": 6, "passed": 6}}, "definitions": "The barrier for holes is the channel's valence edge less the insulator's, and that for electrons is the insulator's conduction edge less the channel's. By our own rule, the glass's valence edge passes over one filled level for every 20 anions, which in oxides usually puts it 0.2 to 0.7 eV under the highest, and with nitrogen can put it further. Its conduction edge passes over up to as many empty levels that are spread over fewer than ten atoms.", "notes_on_the_results": {"why_null": "On silicon, melts by this potential put the conduction edges of Al₂O₃, AlN and ZrO₂ 0.9 to 1.7 eV below those from internal photoemission, so such melts' barriers are left null where the cations are mostly Al or mostly Zr. Values of standard_deviation_between_stacks_ev that aren't known to be sound are left out."}, "run_times": ["r²SCAN and HSE06 on the channel's crystal in our DFT code (8 atoms): 26 s on 16 vCPUs (Intel Xeon).", "melt and quench of the insulator on the channel with PET-MAD, 10 runs (244 atoms): 750 to 1,650 s each on 16 vCPUs (AMD EPYC, Intel Xeon).", "r²SCAN relaxation of the stack in our DFT code, 10 runs (244 atoms): 73 to 228 s each on 16 vCPUs (AMD EPYC, Intel Xeon).", "melt, quench and vibrations of the glass with PET-MAD, on its energy's gradient, 6 runs (124 atoms): 2,167 to 2,810 s each on 4 vCPUs (Intel Xeon).", "r²SCAN relaxation of the glass in our DFT code, 6 runs (124 atoms): 77 to 310 s each on 16 vCPUs (AMD EPYC).", "levels of the glass in our DFT code, once with HSE06 and twice with dielectric-dependent PBE0, 6 runs (124 atoms): 127 to 286 s each on 16 vCPUs (AMD EPYC, Intel Xeon)."]}